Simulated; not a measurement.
{"film": "amorphous In–Zn oxide (In:Zn = 2:1)", "defect": "an added O₂ molecule", "series": "O₂ molecules in amorphous In–Zn oxide (In:Zn = 2:1), from site to site", "method": "Plane-wave PAW DFT in our DFT code, at the one k-point (¼, ¼, ¼) and at the film's own fixed lattice. r²SCAN found the structures, with the middle of a smooth cutoff at 330 eV in the searches and then at 540 eV. HSE06, DD-PBE0 and HISS are single points at those structures, at 510 eV. DD-PBE0 has 1/ε∞ = 0.246 of exact exchange, by the film's calculated ε∞, and HISS is a double range-separated hybrid. An even number of electrons was relaxed without spin, and then tested for a lower magnetic state in r²SCAN, but not in the hybrids. \"HSE06, relaxed\" is no single point, but has each structure converged again in HSE06. At each charge DFT relaxed starting structures about the site. Where a first round of those gave a form of the wanted sort, with an even number of electrons, a learned potential proposed more. The lowest form of that sort was taken, which needn't be the lowest in the cell. Where hops were searched, it then settled, step by step, into any lower minimum that it reaches with its charge kept, either over less than 0.2 eV or, if that minimum is no hop away, by a way no higher than its lowest hop. The film wasn't annealed about it. The two added O stay bonded: as a molecule at 0, a superoxide at −1 and a peroxide at −2. Unlike other even forms, the molecule was relaxed with spin, as a triplet, and has to keep at least 1.4 of its spin of 2 on its own atoms. Two separate added O may lie lower, and so may the charge −4, as two oxide ions. The first starts lay within about 3.5 Å of the chosen O, and were followed wherever they relaxed to. No dispersion correction was added, which would lower a molecule's energy in the film. Its turning and rattling are treated as harmonic vibrations, which is crude in a wide void. A formation energy has the Fermi level at the same method's conduction edge, counts O from ½O₂ at rest, and has Kumagai and Oba's correction for a charge's images. A level (q/q′) is the Fermi level at which those charges' lowest forms tie. Unless they say otherwise, levels are counted from the same method's conduction edge in the perfect cell, with its atoms at rest, so a positive one is in the band. The valence edge is that cell's highest filled level, and a level under it means that the holes would rather be in the band. Two charges' forms may lie at different places, and what is calculated from both then includes the energy of that move. The edges are from a 2×2×2 mesh through Γ. Electrons that spread over more than a quarter of the atoms are the band's, and give no value. Atoms' charges and spins, lengths and harmonic wavenumbers are r²SCAN's, the last with all but the defect's own atoms held. A free energy adds the ideal gases, those atoms' modes and an O₂'s spin states, less the chosen O's three modes for each O of the film that those atoms include or replace, and no other change in the film's vibrations or edges. To see whether the glass itself had relaxed, each of r²SCAN's forms was undone and relaxed, which can miss a gain. A form one hop away wasn't, and may include one. It's the end of a hop that was recorded, and others may end lower. In, Ga and Zn count as bonded to O, F or N within 2.65, 2.35 and 2.5 Å, and to Cl within 0.35 more. Two anions are bonded within 2.1 Å, or 2.3 with Cl. A metal's count of O leaves out an added O₂. Its bond to O is broken or made if it passes that length by 0.15 Å on both sides. Coordinates are in Å from the middle of the defect's anions, or from the O that has most of a lone hole, as are a form's distances to the chosen site and to other forms. The film's change leaves out any atom that is added or taken out, with its bonds.", "film's_making": "The film is modelled by 8 cubic, periodic and stoichiometric cells of 168 atoms, with no surface and no hydrogen of their own. A learned potential cooled each from a melt, at 30 K/ps from 1,900 to 700 K, at no pressure. Most compositions were cooled more slowly, but those like this one then tend to crystallise. r²SCAN relaxed the cells to zero pressure, though a cube keeps a shear stress of about 1 GPa, and aged them: it put a vacancy (neutral, and +2) or a proton at each O, or a hydride beside each metal atom, relaxed, undid that and relaxed again, and kept any form that was over 0.04 eV lower with no O–O or metal–metal bond. A wider search can still find lower ones. A sputtered or ALD film isn't made so, and its structure may differ.", "known_errors": "At 30 sites of ten such defects in three compositions, r²SCAN's search was repeated with up to twice the starts and other random shakes. Of their 55 forms, 51 kept their energy within 0.05 eV. The other four differed by 0.3 to 0.5 eV (20 to 35% of r²SCAN's mean gap), two each way, so a search can miss a lower form. In cells four times as large, relaxed again in r²SCAN at the lower cutoff and with no new search, 55 formation energies moved by 0.13 eV, and 39 levels by 0.12 (root mean squares; both about 9% of that gap). Those of charged added O, of two holes and of two trapped electrons moved by up to 0.5. At the same structures, 16 r²SCAN levels differed in VASP by 0.04 eV, and 47 formation energies by 0.08 (root mean squares; 3 and 6% of that gap). From each method's conduction edge, 27 two-electron levels of added O, and of N, F or Cl in an O's place, lay on average 0.60 eV higher in r²SCAN than in the RPA with G₀W₀'s edge, and 0.42 higher in HSE06 (20 and 14% of G₀W₀'s gap). DD-PBE0's and HISS's differed from the RPA's by 2 and 4% of it (root mean squares).", "lab_check": "No energy or level of this defect in an amorphous film was compared with a measurement, so those and their trends with composition are unchecked. We found no sound measured energy of a peroxide of In, Ga or Zn. In crystals, the enthalpies of making Li₂O₂, SrO₂ and BaO₂ from their metals' oxides and O₂ were compared with measured ones, at 298 K and with r²SCAN's harmonic modes. HSE06's were too high by 0.29 eV for each added O (a root mean square; 49% of their size), which misses our bar of 0.2 eV, DD-PBE0's by 49%, HISS's by 41% and r²SCAN's by 27%. HSE06's changes between metals were off by 17% of the measured changes, within our bar of 50%. HSE06's gap of amorphous InGaZnO₄ is 21% under measured ones, and DD-PBE0's and HISS's are 8 to 9% over.", "cell": {"atoms": "In48 Zn24 O96", "side_Å": 12.98, "film's_density_g/cm³": 6.48}, "site": "cell 5, site 146, an O that was chosen beside its cell's widest void", "cell's_gap_eV": {"r²SCAN": 0.92, "HSE06": 1.98, "DD-PBE0": 2.63, "HISS": 2.87, "HSE06, relaxed": 2.05}, "calculated_static_permittivity_in_the_correction": 14.2, "charges": [{"charge": "0", "starting_structures": "28, of which 9 shared their charge with a band, or had another spin on the molecule", "it_is": "a triplet O₂ molecule", "bonds": ["O–O at 1.233 Å"], "its_anions": [{"atom": "O", "its_metals_(and_how_many_O_each_has)": "Zn at 2.20 Å (4 O)", "Bader_charge_e": -0.15, "spin": 0.78}, {"atom": "O", "its_metals_(and_how_many_O_each_has)": "Zn at 2.22 Å (4 O)", "Bader_charge_e": -0.12, "spin": 0.83}], "from_the_chosen_site_Å": 2.89, "film's_change": {"furthest_move": "O by 0.93 Å", "move_over_0.5_Å": "1 O", "bonds_broken": "1 In–O", "bonds_made": "2 In–O"}, "its_own_atoms'_wavenumbers_cm⁻¹": [1360, 304, 258, 180, 161, 120], "formation_energy_eV": {"r²SCAN": 0.81, "HSE06": 1.47, "DD-PBE0": 1.45, "HISS": 1.44, "HSE06, relaxed": 1.4}, "to_add_for_a_free_energy_eV": {"against": "0.2 bar of O₂", "100 °C": 0.66, "250 °C": 0.91}}, {"charge": "−1", "starting_structures": "14, of which 2 shared their charge with a band, or had another spin on the molecule", "it_is": "a superoxide ion", "bonds": ["O–O at 1.355 Å"], "its_anions": [{"atom": "O", "its_metals_(and_how_many_O_each_has)": "Zn at 1.97 Å (4 O), Zn at 2.02 Å (4 O)", "Bader_charge_e": -0.47, "spin": 0.36}, {"atom": "O", "its_metals_(and_how_many_O_each_has)": "In at 2.25 Å (5 O), In at 2.42 Å (5 O)", "Bader_charge_e": -0.5, "spin": 0.28}], "from_the_chosen_site_Å": 2.92, "film's_change": {"furthest_move": "O by 2.15 Å", "move_over_0.5_Å": "6 O and 1 In", "bonds_broken": "5 In–O and 2 Zn–O", "bonds_made": "6 In–O and 2 Zn–O"}, "atoms_within_3.5_Å_xyz": "O 0.16 -0.22 -0.62; O -0.16 0.22 0.62; Zn 0.46 -2.21 -0.67; Zn 0.65 1.00 -2.09; In 0.76 2.22 1.06; In 1.68 -0.53 2.00; O -1.61 1.47 -1.60; O 2.12 -1.78 0.32; O -1.44 -2.50 -0.78; In -2.71 1.23 0.35; O 2.73 1.11 0.80; O 0.95 2.70 -1.16; O -0.10 -0.95 3.01; O -1.34 2.74 0.85; O -3.03 -0.70 1.01", "its_own_atoms'_wavenumbers_cm⁻¹": [1003, 489, 335, 272, 237, 167], "formation_energy_eV": {"r²SCAN": 0.3, "HSE06": 0.67, "DD-PBE0": 0.38, "HISS": 0.06, "HSE06, relaxed": 0.53}, "of_which_the_images'_correction_in_r²SCAN_eV": 0.05, "to_add_for_a_free_energy_eV": {"against": "0.2 bar of O₂"}}, {"charge": "−2", "starting_structures": "40", "it_is": "a peroxide ion", "bonds": ["O–O at 1.481 Å"], "its_anions": [{"atom": "O", "its_metals_(and_how_many_O_each_has)": "Zn at 1.93 Å (4 O), Zn at 1.98 Å (3 O), In at 2.51 Å (5 O)", "Bader_charge_e": -0.73}, {"atom": "O", "its_metals_(and_how_many_O_each_has)": "In at 2.15 Å (4 O), In at 2.20 Å (5 O)", "Bader_charge_e": -0.69}], "from_the_chosen_site_Å": 3.21, "film's_change": {"furthest_move": "O by 2.35 Å", "move_over_0.5_Å": "3 O and 1 In", "bonds_broken": "5 In–O and 2 Zn–O", "bonds_made": "5 In–O"}, "atoms_within_3.5_Å_xyz": "O 0.39 -0.18 -0.60; O -0.39 0.18 0.60; Zn -0.29 -2.04 -0.59; Zn -0.15 1.07 -1.98; In 0.74 -0.71 2.21; In 0.15 2.26 1.12; O 2.16 1.36 0.92; O 1.07 -2.37 0.84; In 2.87 0.21 -0.67; O -2.21 1.49 -1.51; O 0.28 2.83 -1.14; O -2.16 -2.36 -0.74; O 1.99 0.86 -2.51; O 0.50 1.49 3.05; O -1.05 -0.82 3.20", "its_own_atoms'_wavenumbers_cm⁻¹": [889, 536, 426, 373, 363, 200], "formation_energy_eV": {"r²SCAN": -0.12, "HSE06": -0.06, "DD-PBE0": -0.65, "HISS": -1.18, "HSE06, relaxed": -0.13}, "of_which_the_images'_correction_in_r²SCAN_eV": 0.3, "to_add_for_a_free_energy_eV": {"against": "0.2 bar of O₂", "100 °C": 0.78}}], "between_the_charges'_forms_in_r²SCAN_Å": {"0 and −1": 5.2, "0 and −2": 5.3, "−1 and −2": 0.8}, "levels_from_the_conduction_edge_eV": {"(0/−2)": {"r²SCAN": -0.47, "HSE06": -0.76, "DD-PBE0": -1.05, "HISS": -1.31, "HSE06, relaxed": -0.76}, "(0/−1)": {"r²SCAN": -0.51, "HSE06": -0.79, "DD-PBE0": -1.08, "HISS": -1.39, "HSE06, relaxed": -0.87}, "(−1/−2)": {"r²SCAN": -0.43, "HSE06": -0.73, "DD-PBE0": -1.03, "HISS": -1.24, "HSE06, relaxed": -0.65}}, "stablest_of_these_charges_at_the_conduction_edge,_before_any_hop": {"r²SCAN": "−2", "HSE06": "−2", "DD-PBE0": "−2", "HISS": "−2", "HSE06, relaxed": "−2"}, "those_methods_agree_on_it": true, "notes": ["At charge −1, the film doesn't go back once the defect is undone, but in r²SCAN stays 0.07 eV over where it began."], "note_on_the_runs": "A run of rough relaxations has up to four, with the time of all and the steps of the longest.", "run_times": ["rough r²SCAN relaxations of a search, in our DFT code, 7 runs (170 atoms): 855 to 1,586 s each on 8 vCPUs (AMD EPYC, AMD EPYC 9755).", "rough r²SCAN relaxations of a search, in our DFT code, 31 runs (168 to 170 atoms): 60 to 1,809 s each on 4 vCPUs (AMD EPYC, Intel Xeon).", "relaxations with a learned potential, and not DFT, 2 runs (170 atoms): 6 to 8 s each on one shared H100.", "r²SCAN relaxation and single point, in our DFT code (170 atoms): 528 s on 16 vCPUs (AMD EPYC).", "single points in HSE06, DD-PBE0, HISS, with the search for lower states, in our DFT code, 3 runs (170 atoms): 39 to 309 s each on one H100.", "HSE06 relaxation and single point, in our DFT code, 3 runs (170 atoms): 22 to 87 s each on one H100.", "r²SCAN force constants by finite differences, in our DFT code, 4 runs (168 to 170 atoms): 395 to 1,672 s each on 8 vCPUs (AMD EPYC, AMD EPYC 9755, Intel Xeon).", "r²SCAN relaxation and single point, in our DFT code, 6 runs (168 to 170 atoms): 171 to 433 s each on 8 vCPUs (AMD EPYC, AMD EPYC 9755, Intel Xeon).", "the molecule O₂ in each method, in our DFT code (2 atoms): 246 s on 8 vCPUs (AMD EPYC).", "single points in HSE06, DD-PBE0, HISS, with the search for lower states, in our DFT code (168 atoms): 37 s on one H200.", "HSE06 relaxation and single point, in our DFT code (168 atoms): 25 s on one H200.", "single points in r²SCAN, HSE06, DD-PBE0, HISS, with the search for lower states, in our DFT code (168 atoms): 121 s on one H200.", "single points in HSE06, with the search for lower states, in our DFT code (168 atoms): 36 s on one H200."]}